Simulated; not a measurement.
{"formula": "LaCoSn2", "space_group": "Cmcm", "property": "electric field gradients and quadrupole couplings", "method": {"name": "r²SCAN", "program": "dft", "known_error": "In our tests on 74 crystals, none a known magnet or with a U, 83 quadrupole couplings lay typically 10% from the measured ones, but small ones can be far off, and in four salts with nearly degenerate d orbitals Fe's Mössbauer splittings were mostly 1.6 to 3 times too large."}, "notes": ["The gradients are for atoms at rest. Vzz is the tensor's principal value of largest size. A coupling is the size of eQVzz/h, for the isotope's tabulated quadrupole moment Q (Stone, IAEA, INDC(NDS)-0833, 2021). A site's number counts its element's sites in the structure's order.", "Spin–orbit coupling is left out, which can move the gradients at and beside Sn. In our tests it moved some heavy elements' by next to nothing, and Bi's in Bi₂Se₃ by over half.", "The gradients are those of the magnetic state, whose order, uneven filling of the orbitals or slight distortion can give a site a gradient or an asymmetry that the structure's symmetry forbids. Where it makes a site's atoms differ, the largest is given. An NQR line leaves out the hyperfine field of that order, which would split it.", "The remaining notes are on the crystal's structure and ground state.", "r²SCAN puts the magnetic metals Cr, Fe and Co too low in energy beside many of their compounds, so one that has been made can seem unstable, most of all where that element is among its competing phases.", "r²SCAN can give a metal moments that are too large, or that the real one lacks, and can choose the wrong order."], "caution": "Some of these results are doubtful; see the notes after them.", "structure": {"cell": {"a": 4.561, "b": 17.299, "c": 9.504}, "sites": [["La", "4a", 0, 0, 0], ["La", "4c", 0, 0.2058, 0.25], ["Co", "8f", 0, 0.3552, 0.5031], ["Sn", "4c", 0, 0.4094, 0.25], ["Sn", "4c", 0, 0.5763, 0.25], ["Sn", "8f", 0, 0.1961, 0.5854]], "relaxed_in": "r²SCAN", "starting_structure": "a guess, made by putting other elements into another crystal's structure, and relaxing or resizing it with learned potentials"}, "values": {"sites": {"La1": {"Vzz_1e21_V_per_m2": 7.81, "asymmetry": 0.81, "isotope": "139La", "quadrupole_coupling_size_MHz": 38.9, "highest_NQR_line_MHz": 7.74}, "La2": {"Vzz_1e21_V_per_m2": 3.08, "asymmetry": 0.41, "isotope": "139La", "quadrupole_coupling_size_MHz": 15.3, "highest_NQR_line_MHz": 3.23}, "Co": {"Vzz_1e21_V_per_m2": -3.22, "asymmetry": 0.1, "Vzz_axis": "towards a neighbouring Sn", "isotope": "59Co", "quadrupole_coupling_size_MHz": 32.7, "highest_NQR_line_MHz": 6.99}, "Sn1": {"Vzz_1e21_V_per_m2": -20.3, "asymmetry": 0.58}, "Sn2": {"Vzz_1e21_V_per_m2": 13.6, "asymmetry": 0.64}, "Sn3": {"Vzz_1e21_V_per_m2": 20.0, "asymmetry": 0.19}}}, "ground_state": {"method": "r²SCAN", "program": "dft", "energy_above_hull_meV_per_atom": 86, "magnetic_order": "antiferromagnetic"}, "notes_on_the_results": {"notes": ["Among the atoms of Co, Vzz lies along 2 different directions.", "By Löwdin's projections, Co's d orbitals hold 7.94 electrons, and dxy + dx²−y² − (dxz + dyz)/2 − dz² is −0.08, with z along the axis of Vzz. These counts move charge from anions to cations, so they compare only between sites with like neighbours, and to about 0.03 electron. A positive imbalance makes Vzz more positive, but uneven p orbitals, which aren't counted, often outweigh it.", "At La1, La2, Sn1, Sn2 and Sn3, a coarser mesh of k-points may change the gradient by up to a quarter, or by 0.04 × 10²¹ V/m² where it is small.", "Where the asymmetry is near 1, Vzz's sign and axis say little.", "The remaining notes are on the crystal's structure and ground state.", "Another structure of this formula, one built by analogy with a form of LaNiSn₂, in space group Cmcm too but with its atoms arranged differently, lies 61 meV per atom below the crystal.", "In its magnetic order, a distortion shifts atoms by up to 0.03 Å, which is averaged out in the structure that is given."]}, "run_times": {"this_property": ["r²SCAN single point with electric field gradients, 2 runs (32 atoms, spin-polarised): 1.7 min (72 k-points) and 2.4 min (144 k-points) on 16 vCPUs (AMD EPYC).", "r²SCAN single point (32 atoms, 126 k-points, spin-polarised): 3.9 min on 16 vCPUs (AMD EPYC).", "Together these used 2.1 vCPU-hours."]}}